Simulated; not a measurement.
{"formula": "NaCuH3", "space_group": "P-1", "property": "effective masses", "method": {"name": "r²SCAN without spin–orbit coupling or phonons, as the bare bands' conductivity masses, averaged over each edge's carriers at 300 K", "program": "The DFT code and BoltzTraP2 26.3.1", "known_error": "In our tests against HSE06 with spin–orbit coupling, r²SCAN's mean masses were 8% off for the electrons of 12 semiconductors and 13% off for the holes of nine, which were mostly too light."}, "notes": ["A carrier's mass is the harmonic mean over directions.", "The distance to the next band is the least at one k-point, among the states within 0.1 eV of the edge.", "Coordinates of k are in the reciprocal axes of the conventional cell.", "The remaining notes are on the crystal's structure and ground state.", "The gap in r²SCAN is typically 20 to 30% too narrow, by our tests."], "structure": {"cell": {"a": 4.574, "b": 5.525, "c": 5.565, "alpha": 81.69, "beta": 76.91, "gamma": 77.38}, "sites": [["Na", "1a", 0, 0, 0], ["Na", "1h", 0.5, 0.5, 0.5], ["Cu", "2i", 0.2511, 0.0196, 0.4762], ["H", "2i", 0.0416, 0.4794, 0.0527], ["H", "2i", 0.0834, 0.8102, 0.3886], ["H", "2i", 0.4638, 0.8634, 0.7]], "relaxed_in": "r²SCAN", "starting_structure": "a calculated one from the Alexandria database"}, "values": {"electron_mass_mₑ": 0.54, "electron_masses_by_direction_mₑ": {"at 21° from a": 0.3, "at 17° from the normal to the ab plane": 0.81, "at 14° from b": 1.0}, "electron_density_of_states_mass_mₑ": 0.96, "effective_density_of_conduction_states_at_300_K_per_cm3": 2.4e+19, "conduction_bottom_at": "near k = (0.53, 0.46, 0.26)", "distance_to_the_next_conduction_band_eV": 0.21, "hole_mass_mₑ": 1.1, "hole_masses_by_direction_mₑ": {"at 5° from a": 0.53, "at 7° from [01−1]": 1.9, "at 13° from [011]": 2.4}, "hole_density_of_states_mass_mₑ": 2.2, "effective_density_of_valence_states_at_300_K_per_cm3": 8e+19, "valence_top_at": "near k = (0.5, 0.14, −0.12)", "distance_to_the_next_valence_band_eV": 0.13}, "ground_state": {"method": "r²SCAN", "program": "dft", "energy_above_hull_meV_per_atom": 49, "magnetic_order": "none"}, "run_times": {"this_property": ["r²SCAN single point with band energies, 5 runs (10 atoms, 80 k-points): from 3 s (bands at 218 k-points) to 7 s (bands at 320 k-points) on 16 vCPUs, summing to 26 s.", "r²SCAN single point with band energies (10 atoms, 80 k-points, bands at 2 k-points): 4 s on 4 vCPUs (Intel Xeon).", "BoltzTraP2, band interpolation and Boltzmann transport (10 atoms, 4 bands, 722 irreducible k-points): 13 s on 4 vCPUs (AMD EPYC).", "Together these used 8.1 vCPU-minutes."]}}